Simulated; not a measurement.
{"formula": "Y8Ge3BiTe4", "space_group": "R-3m", "property": "orbital make-up of the electronic states", "method": {"name": "r²SCAN+rVV10, with Löwdin's projections of the states", "program": "our DFT code", "known_error": "In our tests on 61 crystals, our DFT code and VASP agreed within 0.05 eV on a centre and 1 point on a share nine times in ten, but another choice of orbitals often changes a share by 10 to 60% of itself, and typically moves a centre by 0.1 eV, or by 0.3 for an early metal's d and 0.7 for a metal's p."}, "notes": ["Our DFT code projects the states on free atoms' orbitals, made orthogonal by Löwdin's method, and our own script averages over energy, so counts and shares are approximate.", "A shell's centre is the mean energy of the middle 80% of its filled states, over all its element's atoms, and its marks are the means around their 10% and 90% points. Its count includes its share of the bonds, so a formally empty shell has one too.", "Energies are from the Fermi level, and states are counted down to −17 eV. A shell may have gaps between its marks, so its centre is a mean and needn't be a level. Weight in a distant band can pull a mark far out, and the centre too.", "Densities of states are of both spins, and are converged to about 5%, except beside narrow peaks and in dips. Those at the Fermi level are averaged over about 0.1 eV, so beside a steep edge they take in its tail.", "The rest of the states lies in shells that aren't named, such as most elements' outer s, or in no orbital, as between the atoms. Most metals' empty p shells aren't projected on, so their neighbours' counts and shares take in part of that weight.", "The d shell of Y is wide enough to take in part of the neighbours' states, so its weight in the filled states and at the Fermi level can be too high.", "These states are calculated without spin–orbit coupling, which would split Bi 6p and Te 5p."], "values": {"filled_shells": {"Y 4d": {"electrons_per_atom": 2.0, "centre_eV": null, "lower_mark_eV": null, "upper_mark_eV": -1.0}, "Ge 4s": {"electrons_per_atom": 1.4, "centre_eV": -8.19, "lower_mark_eV": -8.5, "upper_mark_eV": -7.3}, "Ge 4p": {"electrons_per_atom": 3.3, "centre_eV": -1.75, "lower_mark_eV": -3.3, "upper_mark_eV": -1.1}, "Bi 6s": {"electrons_per_atom": 1.5, "centre_eV": -11.29, "lower_mark_eV": -11.3, "upper_mark_eV": -10.9}, "Bi 6p": {"electrons_per_atom": 3.8, "centre_eV": -2.64, "lower_mark_eV": -4.2, "upper_mark_eV": -1.5}, "Te 5s": {"electrons_per_atom": 1.7, "centre_eV": -12.18, "lower_mark_eV": -12.7, "upper_mark_eV": -11.6}, "Te 5p": {"electrons_per_atom": 4.6, "centre_eV": -3.85, "lower_mark_eV": -4.9, "upper_mark_eV": -2.4}}, "states_at_the_fermi_level_per_eV_per_atom": 0.17, "mean_states_per_eV_per_atom_in_ranges_from_the_fermi_level": {"−1.5 to 0 eV": 0.39, "−0.3 to 0 eV": 0.14, "0 to 0.3 eV": 0.22, "0 to 1.5 eV": 0.4}, "shares_at_the_fermi_level_percent": {"Y 4d": 81, "Ge 4p": 7, "Te 5p": 6, "Bi 6p": 2, "the rest": 4}, "states_at_the_fermi_level_per_eV_per_atom_of_its_element": {"Y 4d": 0.27, "Ge 4s": 0.001, "Ge 4p": 0.062, "Bi 6s": 0.001, "Bi 6p": 0.05, "Te 5s": 0.001, "Te 5p": 0.038}}, "structure": {"cell": {"a": 8.568, "c": 21.247}, "sites": [["Y", "6c", 0, 0, 0.2399], ["Y", "18h", 0.1595, 0.8405, 0.0918], ["Ge", "9d", 0.5, 0, 0.5], ["Bi", "3b", 0, 0, 0.5], ["Te", "3a", 0, 0, 0], ["Te", "9e", 0.5, 0, 0]], "relaxed_in": "r²SCAN+rVV10", "starting_structure": "a calculated one from the Alexandria database"}, "ground_state": {"method": "r²SCAN+rVV10", "program": "our DFT code", "energy_above_hull_meV_per_atom": 3, "magnetic_order": "none"}, "notes_on_the_results": {"notes": ["Part of Y 4d lies far down, among the s bands, which pull its lower mark down to −8.1 eV, and can pull its centre too, which comes out at −2.83 eV, so neither is given as a value.", "Within 1.5 eV of the Fermi level the density of states, per eV and atom and averaged over about 0.1 eV, is highest (1.20) at −1.45 eV. It stays above half of that from −2.18 to −1.07 eV, which reaches beyond those 1.5 eV. Within 1.5 eV of the Fermi level it is lowest (0.081) at −0.50 eV."]}, "run_times": {"this_property": ["Our DFT code, r²SCAN+rVV10 single point with density of states (16 atoms, 5×5×5 k-mesh, 10×10×10 k-mesh for the density of states): 51 s on 16 vCPUs (AMD EPYC)."]}}